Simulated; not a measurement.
{"series": "the reactions of one N vacancy (at N133, a vacancy of N) in a stack of Si₃N₄ on the polar faces of GaN, by the reagent", "what_changes": "the reagent", "about": "These values are gathered from the members' own records, and the series may have further members that aren't given here. A pair of members is compared in the methods that have both. The methods disagree on it if two put it in opposite orders, each by more than any stated margin, and it's otherwise too close to tell if one is within that margin. Signs are counted likewise. A percentage is null where the mean size is within the margin. Agreement between methods doesn't show that they're right.", "quantities": [{"quantity": "the barrier from the start, in eV", "methods_and_checks": ["Plane-wave PAW DFT, with waves that fade out about a cutoff of 510 eV and end at 561, the one k-point (¼, ¼, ¼) and 0.01 eV of Gaussian smearing. A learned potential proposed each route, and r²SCAN and HSE06 each relaxed its ends and its elastic band, unless a member's note says otherwise. The other hybrids are single points on HSE06's path, and the other functionals on r²SCAN's. Each member has its own lowest route, so the partner atoms can differ, as well as what the series changes. A route has a start and an end. Each is this route's own local minimum, with the reactants or the products side by side, and their lowest form can lie well under it. Against 10 measured activation energies of H₂'s reaction with dangling bonds and of the H's loss, with zero-point terms, HSE06 was 0.35 eV off on average (16% of their size). That missed our marks, but beat predicting no change between like cases. The others' mean misses were: HISS 0.36 eV (17%), r²SCAN 0.39 eV (18%). At the Si and Ge of a channel, its barriers counted from H₂ in the gas were on average 0.33 eV too low (21%), and its energies to free an H atom 0.48 eV too high (18%). Some of the measured barriers count from H₂ dissolved in the oxide, which could move that first error by 0.1 eV (6%) either way. Those are all in Si, SiGe, SiC or SiO₂, and no other material's, passivant's or step's energy was checked."], "members": [{"member": "H that leaves", "note": "The step is H in the N vacancy → the vacancy + H on a nearby anion, in a cell of charge +2.", "HSE06": 2.35, "HISS": 2.61, "r²SCAN": 2.3}, {"member": "H₂", "note": "The step is the N vacancy + H₂ → 2 H on its cations, in a cell of charge +1. In HSE06 and r²SCAN the start lies under 0.03 eV below the top, and so is hardly a minimum.", "HSE06": 0.03, "HISS": 0.02, "r²SCAN": 0.01}], "agreement": {"margin": 0.05, "all methods": {"on_each_member's_sign": {"agree": 1, "disagree": 0, "too_close_to_tell": 1}, "on_each_pair's_order": {"agree": 1, "disagree": 0}}, "HISS against HSE06": {"on_each_member's_sign": {"agree": 1, "disagree": 0, "too_close_to_tell": 1}, "on_each_pair's_order": {"agree": 1, "disagree": 0}, "mean_difference": 0.125, "mean_absolute_difference_as_percent_of_the_mean_size": 11.3, "mean_absolute_difference_in_changes_between_members_as_percent_of_their_mean_size": 11.6}, "r²SCAN against HSE06": {"on_each_member's_sign": {"agree": 1, "disagree": 0, "too_close_to_tell": 1}, "on_each_pair's_order": {"agree": 1, "disagree": 0}, "mean_difference": -0.035, "mean_absolute_difference_as_percent_of_the_mean_size": 2.9, "mean_absolute_difference_in_changes_between_members_as_percent_of_their_mean_size": 1.3}}}, {"quantity": "the reverse barrier, in eV", "methods_and_checks": ["Plane-wave PAW DFT, with waves that fade out about a cutoff of 510 eV and end at 561, the one k-point (¼, ¼, ¼) and 0.01 eV of Gaussian smearing. A learned potential proposed each route, and r²SCAN and HSE06 each relaxed its ends and its elastic band, unless a member's note says otherwise. The other hybrids are single points on HSE06's path, and the other functionals on r²SCAN's. Each member has its own lowest route, so the partner atoms can differ, as well as what the series changes. A route has a start and an end. Each is this route's own local minimum, with the reactants or the products side by side, and their lowest form can lie well under it. Against 10 measured activation energies of H₂'s reaction with dangling bonds and of the H's loss, with zero-point terms, HSE06 was 0.35 eV off on average (16% of their size). That missed our marks, but beat predicting no change between like cases. The others' mean misses were: HISS 0.36 eV (17%), r²SCAN 0.39 eV (18%). At the Si and Ge of a channel, its barriers counted from H₂ in the gas were on average 0.33 eV too low (21%), and its energies to free an H atom 0.48 eV too high (18%). Some of the measured barriers count from H₂ dissolved in the oxide, which could move that first error by 0.1 eV (6%) either way. Those are all in Si, SiGe, SiC or SiO₂, and no other material's, passivant's or step's energy was checked."], "members": [{"member": "H that leaves", "note": "The step is H in the N vacancy → the vacancy + H on a nearby anion, in a cell of charge +2.", "HSE06": 1.49, "HISS": 1.59, "r²SCAN": 1.34}, {"member": "H₂", "note": "The step is the N vacancy + H₂ → 2 H on its cations, in a cell of charge +1. In HSE06 and r²SCAN the start lies under 0.03 eV below the top, and so is hardly a minimum.", "HSE06": 1.96, "HISS": 2.2, "r²SCAN": 1.98}], "agreement": {"margin": 0.05, "all methods": {"on_each_member's_sign": {"agree": 2, "disagree": 0}, "on_each_pair's_order": {"agree": 1, "disagree": 0}}, "HISS against HSE06": {"on_each_member's_sign": {"agree": 2, "disagree": 0}, "on_each_pair's_order": {"agree": 1, "disagree": 0}, "mean_difference": 0.17, "mean_absolute_difference_as_percent_of_the_mean_size": 9.9, "mean_absolute_difference_in_changes_between_members_as_percent_of_their_mean_size": 29.8}, "r²SCAN against HSE06": {"on_each_member's_sign": {"agree": 2, "disagree": 0}, "on_each_pair's_order": {"agree": 1, "disagree": 0}, "mean_difference": -0.065, "mean_absolute_difference_as_percent_of_the_mean_size": 4.9, "mean_absolute_difference_in_changes_between_members_as_percent_of_their_mean_size": 36.2}}}, {"quantity": "the reaction energy, in eV", "methods_and_checks": ["Plane-wave PAW DFT, with waves that fade out about a cutoff of 510 eV and end at 561, the one k-point (¼, ¼, ¼) and 0.01 eV of Gaussian smearing. A learned potential proposed each route, and r²SCAN and HSE06 each relaxed its ends and its elastic band, unless a member's note says otherwise. The other hybrids are single points on HSE06's path, and the other functionals on r²SCAN's. Each member has its own lowest route, so the partner atoms can differ, as well as what the series changes. A route has a start and an end. Each is this route's own local minimum, with the reactants or the products side by side, and their lowest form can lie well under it. Against 10 measured activation energies of H₂'s reaction with dangling bonds and of the H's loss, with zero-point terms, HSE06 was 0.35 eV off on average (16% of their size). That missed our marks, but beat predicting no change between like cases. The others' mean misses were: HISS 0.36 eV (17%), r²SCAN 0.39 eV (18%). At the Si and Ge of a channel, its barriers counted from H₂ in the gas were on average 0.33 eV too low (21%), and its energies to free an H atom 0.48 eV too high (18%). Some of the measured barriers count from H₂ dissolved in the oxide, which could move that first error by 0.1 eV (6%) either way. Those are all in Si, SiGe, SiC or SiO₂, and no other material's, passivant's or step's energy was checked."], "members": [{"member": "H that leaves", "note": "The step is H in the N vacancy → the vacancy + H on a nearby anion, in a cell of charge +2.", "HSE06": 0.86, "HISS": 1.03, "r²SCAN": 0.96}, {"member": "H₂", "note": "The step is the N vacancy + H₂ → 2 H on its cations, in a cell of charge +1. In HSE06 and r²SCAN the start lies under 0.03 eV below the top, and so is hardly a minimum.", "HSE06": -1.93, "HISS": -2.18, "r²SCAN": -1.97}], "agreement": {"margin": 0.05, "all methods": {"on_each_member's_sign": {"agree": 2, "disagree": 0}, "on_each_pair's_order": {"agree": 1, "disagree": 0}}, "HISS against HSE06": {"on_each_member's_sign": {"agree": 2, "disagree": 0}, "on_each_pair's_order": {"agree": 1, "disagree": 0}, "mean_difference": -0.04, "mean_absolute_difference_as_percent_of_the_mean_size": 15.1, "mean_absolute_difference_in_changes_between_members_as_percent_of_their_mean_size": 15.1}, "r²SCAN against HSE06": {"on_each_member's_sign": {"agree": 2, "disagree": 0}, "on_each_pair's_order": {"agree": 1, "disagree": 0}, "mean_difference": 0.03, "mean_absolute_difference_as_percent_of_the_mean_size": 5.0, "mean_absolute_difference_in_changes_between_members_as_percent_of_their_mean_size": 5.0}}}]}